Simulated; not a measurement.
{"series": "Capture at the (+2/+1) level of defects on a site of C in 3C-SiC", "what_changes": "the atom that is put in", "about": "These values are gathered from the members' own records, and the series may have further members that aren't given here. A pair of members is compared in the methods that have both. The methods disagree on it if two put it in opposite orders, each by more than any stated margin, and it's otherwise too close to tell if one is within that margin. Signs are counted likewise. A percentage is null where the mean size is within the margin. Agreement between methods doesn't show that they're right.", "quantities": [{"quantity": "the level above the valence band, in eV", "methods_and_checks": ["DFT, in supercells of 120 to 224 sites, with the screened hybrid HSE06, r²SCAN with 1/ε∞ of exact exchange (DD-r²SCAN), the middle-range hybrid HISS and plain r²SCAN. Each has its own band edges and its own curves, along the line between the two charges' minima. A small v is a vacancy. HSE06's levels passed their lab check, missing 55 measured ones, mostly in Si, Ge and GaN, by 0.13 eV on average (10% of the gap), while HISS's and r²SCAN's failed it. HSE06's differences within a host missed by 0.14 eV, nearly their own mean size, its only three in oxides were about 0.4 eV too shallow, and no gate oxide or silicon nitride was checked."], "members": [{"member": "v_C", "HSE06": 1.76, "DD-r²SCAN": 1.85, "HISS": 2.12, "r²SCAN": 1.31}, {"member": "O_C", "HSE06": 1.9, "DD-r²SCAN": 2.13, "HISS": 2.41, "r²SCAN": 1.45}, {"member": "F_C", "note": "Its own record has further notes.", "HSE06": 1.26, "DD-r²SCAN": 1.33, "HISS": 1.53, "r²SCAN": 0.89}, {"member": "Cl_C", "HSE06": 1.76, "DD-r²SCAN": 1.99, "HISS": 2.26, "r²SCAN": 1.3}], "agreement": {"margin": 0.03, "all methods": {"on_each_member's_sign": {"agree": 4, "disagree": 0}, "on_each_pair's_order": {"agree": 5, "disagree": 0, "too_close_to_tell": 1}}, "DD-r²SCAN against HSE06": {"on_each_member's_sign": {"agree": 4, "disagree": 0}, "on_each_pair's_order": {"agree": 5, "disagree": 0, "too_close_to_tell": 1}, "mean_difference": 0.155, "mean_absolute_difference_as_percent_of_the_mean_size": 9.3, "mean_absolute_difference_in_changes_between_members_as_percent_of_their_mean_size": 32.3}, "HISS against HSE06": {"on_each_member's_sign": {"agree": 4, "disagree": 0}, "on_each_pair's_order": {"agree": 5, "disagree": 0, "too_close_to_tell": 1}, "mean_difference": 0.41, "mean_absolute_difference_as_percent_of_the_mean_size": 24.6, "mean_absolute_difference_in_changes_between_members_as_percent_of_their_mean_size": 44.8}, "r²SCAN against HSE06": {"on_each_member's_sign": {"agree": 4, "disagree": 0}, "on_each_pair's_order": {"agree": 5, "disagree": 0, "too_close_to_tell": 1}, "mean_difference": -0.432, "mean_absolute_difference_as_percent_of_the_mean_size": 25.9, "mean_absolute_difference_in_changes_between_members_as_percent_of_their_mean_size": 14.1}}}, {"quantity": "the mean of the two charges' relaxation energies, in eV", "methods_and_checks": ["DFT, in supercells of 120 to 224 sites, with the screened hybrid HSE06, r²SCAN with 1/ε∞ of exact exchange (DD-r²SCAN), the middle-range hybrid HISS and plain r²SCAN. Each has its own band edges and its own curves, along the line between the two charges' minima. A small v is a vacancy. These missed their lab check: 20 in HSE06, mostly in GaN, were too large by 0.17 eV on average (53% of their mean), as an offset and not a factor, though changes within a host were good to 28%."], "members": [{"member": "v_C", "note": "HSE06's and r²SCAN's rest on an extended curve.", "HSE06": 0.57, "DD-r²SCAN": 0.58, "HISS": 0.61, "r²SCAN": 0.5}, {"member": "O_C", "HSE06": 0.12, "DD-r²SCAN": 0.12, "HISS": 0.12}, {"member": "F_C", "note": "Its own record has further notes.", "HSE06": 0.75, "DD-r²SCAN": 0.78, "HISS": 0.9, "r²SCAN": 0.64}, {"member": "Cl_C", "HSE06": 0.12, "DD-r²SCAN": 0.12, "HISS": 0.12, "r²SCAN": 0.12}]}, {"quantity": "the classical barrier to capturing an electron, in eV, where the level is in the gap and the curves give one under 2.5", "methods_and_checks": ["DFT, in supercells of 120 to 224 sites, with the screened hybrid HSE06, r²SCAN with 1/ε∞ of exact exchange (DD-r²SCAN), the middle-range hybrid HISS and plain r²SCAN. Each has its own band edges and its own curves, along the line between the two charges' minima. A small v is a vacancy. These missed their lab check: half of 16 in HSE06 were 0.12 to 2.3 eV where the measured activation energy is under 0.09, so a high one doesn't show that the real capture is slow."], "members": [{"member": "v_C", "note": "HSE06's, DD-r²SCAN's, HISS's and r²SCAN's rest on an extended curve.", "HSE06": 0.0, "DD-r²SCAN": 0.03, "HISS": 0.0, "r²SCAN": 0.0}, {"member": "O_C", "r²SCAN": 0.06}, {"member": "F_C", "note": "Its own record has further notes. HSE06's is not found, as the level stops moving."}, {"member": "Cl_C"}]}, {"quantity": "the classical barrier to capturing a hole, in eV, where the level is in the gap and the curves give one under 2.5", "methods_and_checks": ["DFT, in supercells of 120 to 224 sites, with the screened hybrid HSE06, r²SCAN with 1/ε∞ of exact exchange (DD-r²SCAN), the middle-range hybrid HISS and plain r²SCAN. Each has its own band edges and its own curves, along the line between the two charges' minima. A small v is a vacancy. These missed their lab check: half of 16 in HSE06 were 0.12 to 2.3 eV where the measured activation energy is under 0.09, so a high one doesn't show that the real capture is slow."], "members": [{"member": "v_C"}, {"member": "O_C", "note": "HSE06's is over 2.5."}, {"member": "F_C", "note": "Its own record has further notes. HSE06's and DD-r²SCAN's rest on an extended curve.", "HSE06": 0.01, "DD-r²SCAN": 0.03, "HISS": 0.04, "r²SCAN": 0.0}, {"member": "Cl_C", "note": "HSE06's is over 2.5."}]}]}